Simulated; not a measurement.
{"formula": "Rb2Sr2(CO3)3", "space_group": "I2_13", "property": "band gap", "method": {"name": "HSE06, without phonons or spin–orbit coupling, but for the values that name the coupling", "program": "dft"}, "structure": {"cell": {"a": 9.836}, "sites": [["Rb", "8a", 0.3106, 0.3106, 0.3106], ["Sr", "8a", 0.0404, 0.0404, 0.0404], ["C", "12b", 0.3413, 0, 0.25], ["O", "12b", 0.4732, 0, 0.25], ["O", "24c", 0.0193, 0.362, 0.2772]], "relaxed_in": "r²SCAN", "starting_structure": "a calculated one from the Materials Project"}, "values": {"band_gap_eV": 6.47, "gap_type": "indirect", "valence_top_at": "H", "conduction_bottom_at": "Γ", "least_direct_gap_eV": 6.53, "least_direct_gap_at": "Γ", "band_gap_with_spin_orbit_eV": 6.47}, "ground_state": {"method": "r²SCAN", "program": "dft", "energy_above_hull_meV_per_atom": 1, "band_gap_eV": 5.33, "magnetic_order": "none"}, "notes_on_the_results": {"notes": ["Spin–orbit coupling doesn't change the gap in r²SCAN on this structure, and so is taken not to change HSE06's."], "on_the_method": {"known_error": "In our tests on 19 crystals other than halides to which it gave over 6 eV, HSE06 missed the measured gap, mostly an edge of absorption, by 0.65 eV on average, and was usually too narrow."}}, "run_times": {"this_property": ["HSE06 single point with band energies (32 atoms, 3×3×3 k-mesh, bands at 4 k-points): 89 s on 16 vCPUs (AMD EPYC).", "r²SCAN+SOC single point with band energies (32 atoms, 3×3×3 k-mesh, with a search for the band edges over many further k-points): 78 s on 16 vCPUs (AMD EPYC).", "Together these used 45 vCPU-minutes.", "Of these, the runs added for a study of the band edges with spin–orbit coupling (methods run: r²SCAN+SOC) used 21 vCPU-minutes.", "A calculation may also rest on runs that weren't added for it."]}}